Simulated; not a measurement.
{"formula": "Hf2Si", "space_group": "I4/mcm", "property": "thermal expansion", "method": {"name": "the quasi-harmonic approximation to first order (Grüneisen's relation), by finite displacements in r²SCAN", "program": "The DFT code for the forces and stresses, with our own scripts for the phonons and their sums", "known_error": "In our test of r²SCAN on 24 metals, mostly elements, the mean coefficient near 300 K was typically 10% from the measured one, and nine in ten were within 27%, while along an axis r²SCAN and PBEsol differed by up to 7 × 10⁻⁶/K in seven metals, and by 17 in a layered one."}, "notes": ["The phonons are frozen waves at 2 special wavevectors, in supercells of up to 12 atoms, with the crystal pulled and pushed by up to 0.8%.", "The modes and the stiffness are kept as at 0 K, so above 300 K a real crystal's coefficient usually rises further than these do.", "The full quasi-harmonic approximation, which lets the crystal soften as it swells and here, as a simplification, takes each frequency as a straight line in the strain, is no surer than the first order.", "In our test, a finer set of wavevectors typically moved the Grüneisen parameter of a group of modes by under 0.1, but by up to 0.4, and its mean frequency by up to 6%.", "The listed modes are at the volume of 0 K, and their Grüneisen parameters are for pressure from all sides. A single mode's is less sure than a group's, above all at a low frequency.", "In a metal the axes are much less sure than their mean.", "Left out are defects, melting and other changes of phase, and any anharmonicity beyond the modes' shift with strain.", "A mean coefficient is over the directions, and at one temperature unless a range is named. The bulk moduli are Reuss's bound. Those at 0 and 300 K are the static lattice's at those temperatures' volumes, so they have only the softening that comes from swelling. The modes are grouped by frequency, and their Grüneisen parameters are weighted by heat capacity. Those, the thermal pressures and any compliances are at the volume of 0 K with zero-point motion, and the mean coefficient is the thermal pressure over three times the modulus there.", "Wavevectors q are in the reciprocal axes of the conventional cell.", "The values leave out spin–orbit coupling."], "structure": {"cell": {"a": 6.556, "c": 5.172}, "sites": [["Hf", "8h", 0.1568, 0.6568, 0], ["Si", "4a", 0, 0, 0.25]], "relaxed_in": "r²SCAN", "starting_structure": "a calculated one from the Materials Project"}, "values": {"mean_linear_expansion_at_300_K_1e-6_per_K": 6.9, "expansion_by_axis_at_300_K_1e-6_per_K": {"a": 5.3, "b": 5.3, "c": 10.1}, "thermal_pressure_by_axis_at_300_K_MPa_per_K": {"a": 2.7, "b": 2.7, "c": 3.7}, "compliances_at_0_K_per_TPa": {"S11 + S12": 3.21, "S13": -0.92, "S33": 4.13}, "mean_linear_expansion_by_temperature_1e-6_per_K": {"100 K": 4.3, "200 K": 6.3, "300 K": 6.9, "400 K": 7.2, "500 K": 7.3, "700 K": 7.5, "1000 K": 7.6, "1300 K": 7.7}, "mean_linear_expansion_from_300_to_1000_K_1e-6_per_K": 7.4, "fully_quasi_harmonic_expansion_at_300_K_1e-6_per_K": 7.1, "mean_gruneisen_parameter_at_300_K": 1.46, "mean_frequency_by_third_of_the_modes_cm-1": {"lowest": 105, "middle": 140, "highest": 328}, "gruneisen_parameter_by_third_of_the_modes": {"lowest": 1.4, "middle": 1.5, "highest": 1.5}, "part_of_mean_expansion_by_third_of_the_modes_1e-6_per_K": {"lowest": 2.3, "middle": 2.4, "highest": 2.1}, "thermal_pressure_at_300_K_MPa_per_K": 3.0, "zero_point_swelling_percent_of_volume": 0.31, "volume_at_300_K_Å3_per_atom": 18.66, "density_at_300_K_g_per_cm3": 11.42, "static_bulk_modulus_GPa": 147, "bulk_modulus_at_0_K_GPa": 146, "bulk_modulus_at_300_K_GPa": 144, "heat_capacity_at_constant_pressure_at_300_K_J_per_K_mol_atoms": 23.4, "specific_heat_at_300_K_J_per_g_K": 0.182, "electrons_part_of_heat_capacity_J_per_K_mol_atoms": 0.3, "calculated_wavevectors": [{"at": "q = (1/2, 1/2, 0)", "percent_of_zone": 50.0, "modes_as_cm-1_and_gruneisen_parameter": [[82, 0.8], [91, 1.8], [91, 1.3], [102, 1.7], [118, 1.4], [118, 1.7], [118, 2.0], [132, 1.8], [141, 1.3], [146, 1.2], [146, 1.7], [147, 1.6], [257, 1.37], [322, 1.5], [332, 1.62], [332, 2.2], [334, 1.32], [341, 1.39]]}, {"at": "q = (1/2, 0, 1/2)", "percent_of_zone": 50.0, "modes_as_cm-1_and_gruneisen_parameter": [[94, 1.2], [94, 1.2], [111, 1.2], [111, 1.2], [124, 1.3], [124, 1.3], [134, 1.4], [134, 1.4], [142, 1.6], [142, 1.6], [148, 1.4], [148, 1.4], [325, 1.6], [325, 1.6], [341, 1.43], [341, 1.43], [342, 1.44], [342, 1.44]]}]}, "measured": ["Measured: density 11.7 g/cm³ (tetragonal, calculated from lattice constants).", "Measured: density 11.7 g/cm³ (C16, X-ray density)."], "ground_state": {"method": "r²SCAN", "program": "dft", "energy_above_hull_meV_per_atom": 0, "magnetic_order": "none"}, "notes_on_the_results": {"notes": ["The wavevectors were chosen by the learned potentials PET-OMAD and PET-MAD, which give 10.1 and 7.0 × 10⁻⁶/K for the mean coefficient, on structures that the potentials relaxed and DFT didn't. In our tests such a set typically missed a denser one's mean coefficient by 1%, and one time in ten by 4%, and an axis by three times as much.", "No mode at these wavevectors has a negative Grüneisen parameter.", "In DFT the crystal has no imaginary mode at the wavevectors that were calculated for these numbers, near the volume that zero-point motion gives it. The electrons are smeared by 0.25 eV, which can hide an instability that comes from states near the Fermi level. The crystal is stable throughout the zone in the learned potentials PET-OMAD, PET-MAD and PET-OMat, on structures that the potentials relaxed and DFT didn't.", "A separate calculation of its harmonic spectrum, by frozen waves, found no imaginary mode at its own wavevectors."]}, "run_times": {"this_property": ["The learned potential PET-OMAD, relaxation, and quasi-harmonic phonons in supercells (6-atom unit cell): 72 s on 4 vCPUs (AMD EPYC).", "The learned potential PET-MAD, relaxation, and quasi-harmonic phonons in supercells (6-atom unit cell): 1.9 min on 4 vCPUs (AMD EPYC).", "The learned potential PET-OMat, relaxation, and quasi-harmonic phonons in supercells (6-atom unit cell): 65 s on 4 vCPUs (AMD EPYC).", "r²SCAN single point, 12 runs (6 atoms, 768 k-points): 16 to 26 s each on 4 vCPUs (AMD EPYC), summing to 4.0 min.", "r²SCAN single point, 32 runs (12 atoms): from 19 s to 37 s (both of those: 140 k-points) on 16 vCPUs (AMD EPYC), summing to 13 min.", "Together these used 4.0 vCPU-hours."]}}